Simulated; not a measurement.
{"formula": "Ba5Mg2Sb5F", "space_group": "Cmcm", "property": "electric field gradients and quadrupole couplings", "method": {"name": "r²SCAN+rVV10", "program": "dft", "known_error": "In our tests on 74 crystals, 83 quadrupole couplings of various elements lay typically 10% from the measured ones, and within 25% four times in five, though small ones can be far off."}, "notes": ["The gradients are for atoms at rest. Vzz is the tensor's principal value of largest size. A coupling is the size of eQVzz/h, for the isotope's tabulated quadrupole moment Q (Stone, IAEA, INDC(NDS)-0833, 2021). A site's number counts its element's sites in the structure's order.", "Spin–orbit coupling is left out, which can move the gradients at and beside Sb. In our tests it moved some heavy elements' by next to nothing, and Bi's in Bi₂Se₃ by over half."], "caution": "Some of these results are doubtful; see the notes after them.", "values": {"sites": {"Ba1": {"Vzz_1e21_V_per_m2": 8.14, "asymmetry": 0.61, "isotope": "137Ba", "quadrupole_coupling_size_MHz": 46.5, "highest_NQR_line_MHz": 24.6}, "Ba2": {"Vzz_1e21_V_per_m2": -8.0, "asymmetry": 0.17, "isotope": "137Ba", "quadrupole_coupling_size_MHz": 45.7, "highest_NQR_line_MHz": 22.9}, "Ba3": {"Vzz_1e21_V_per_m2": 7.91, "asymmetry": 0.19, "isotope": "137Ba", "quadrupole_coupling_size_MHz": 45.1, "highest_NQR_line_MHz": 22.7}, "Ba4": {"Vzz_1e21_V_per_m2": -3.13, "asymmetry": 0.2, "isotope": "137Ba", "quadrupole_coupling_size_MHz": 17.9, "highest_NQR_line_MHz": 9.0}, "Mg": {"Vzz_1e21_V_per_m2": -0.73, "asymmetry": 0.93, "isotope": "25Mg", "quadrupole_coupling_size_MHz": 3.52, "highest_NQR_line_MHz": 0.94}, "Sb1": {"Vzz_1e21_V_per_m2": -12.4, "asymmetry": 0.61, "Vzz_axis": "along a", "isotope": "121Sb", "quadrupole_coupling_size_MHz": 163, "highest_NQR_line_MHz": 46.0}, "Sb2": {"Vzz_1e21_V_per_m2": -13.0, "asymmetry": 0.09, "Vzz_axis": "at 86° to its shortest bond (to Mg)", "isotope": "121Sb", "quadrupole_coupling_size_MHz": 171, "highest_NQR_line_MHz": 51.3}, "Sb3": {"Vzz_1e21_V_per_m2": 41.5, "asymmetry": 0.35, "Vzz_axis": "along c (towards a neighbouring Sb)", "isotope": "121Sb", "quadrupole_coupling_size_MHz": 545, "highest_NQR_line_MHz": 160}, "F": {"Vzz_1e21_V_per_m2": 1.37, "asymmetry": 0.24}}}, "structure": {"cell": {"a": 4.954, "b": 23.25, "c": 15.421}, "sites": [["Ba", "4a", 0, 0, 0], ["Ba", "4c", 0, 0.0948, 0.25], ["Ba", "4c", 0, 0.8997, 0.25], ["Ba", "8f", 0, 0.2764, 0.6199], ["Mg", "8f", 0, 0.3657, 0.0894], ["Sb", "4c", 0, 0.293, 0.25], ["Sb", "8f", 0, 0.1493, 0.0052], ["Sb", "8f", 0, 0.4893, 0.1584], ["F", "4c", 0, 0.649, 0.25]], "relaxed_in": "r²SCAN+rVV10", "starting_structure": "a guess, made by putting other elements into another crystal's structure, and relaxing or resizing it with learned potentials"}, "ground_state": {"method": "r²SCAN+rVV10", "program": "dft", "energy_above_hull_meV_per_atom": 0, "magnetic_order": "none"}, "notes_on_the_results": {"notes": ["By Löwdin's projections, Sb1's p orbital along the axis of Vzz holds 1.40 electrons, and the two across it 1.40 each on average; Sb2's p orbital along the axis of Vzz holds 1.47 electrons, and the two across it 1.42 each on average; Sb3's p orbital along the axis of Vzz holds 0.96 electrons, and the two across it 1.44 each on average. These counts move charge from anions to cations, so they compare only between sites with like neighbours, and to about 0.03 electron. In our tests such counts followed large changes of a gradient, but not always those of about 10%.", "Where the asymmetry is near 1, Vzz's sign and axis say little.", "The remaining notes are on the crystal's structure and ground state.", "In r²SCAN+rVV10, a gap as narrow as this crystal's is often half the real one, or less.", "Spin–orbit coupling takes the ground state's density of states at the Fermi level from 0.00 to 0.02 per eV per atom."]}, "run_times": {"this_property": ["r²SCAN+rVV10 single point with electric field gradients, 2 runs (26 atoms): 35 s (81 k-points) and 47 s (144 k-points) on 16 vCPUs (AMD EPYC).", "r²SCAN+rVV10 single point (26 atoms, 120 k-points): 59 s on 16 vCPUs (AMD EPYC).", "Together these used 38 vCPU-minutes."]}}